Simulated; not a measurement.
{"formula": "AlIrF6", "space_group": "R-3", "property": "infrared spectrum", "method": {"name": "r²SCAN, from the harmonic vibrations at Γ and the Born charges", "program": "dft", "known_error": "In our tests of r²SCAN on 200 measured infrared and Raman lines of 41 crystals, half of the frequencies were within 1.6% and nine in ten within 7%, soft ones worst, but no intensity was compared with a measurement."}, "notes": ["By symmetry, the optical modes are 3Ag + 3Eg, seen in Raman spectra alone; and 4Au + 4Eu, seen in infrared spectra alone.", "Only a few kinds of bond are examined in naming a mode's motion, so it may also stretch others.", "The lines are at their harmonic, transverse frequencies. Stability away from Γ wasn't calculated. Intensities are areas, averaged over directions and for a mole of the formula as it's written. A relative one has the largest as 100, and is null where symmetry forbids the line. Brackets give the direction of the field that is absorbed. Only the main shares of the kinetic energy are given.", "The values leave out spin–orbit coupling.", "The remaining notes are on the crystal's structure and ground state.", "In our tests on compounds of Rh, Ir, Pd, Pt or Au with oxygen or a halogen, the gap in r²SCAN was typically 30 to 50% narrower than HSE06's, which may itself be too wide.", "With spin–orbit coupling a gap in r²SCAN is usually too narrow, so it needn't be nearer the real one than the gap without."], "values": {"infrared_active_lines": 8, "strongest_line_cm-1": 590, "its_intensity_km_per_mol": 1311, "total_intensity_km_per_mol": 2805, "highest_polar_longitudinal_frequency_cm-1": 732, "lines": [{"frequency_cm-1": 169, "symmetry": "Eg", "relative_intensity": null, "raman_active": true, "kinetic_energy": "F 100%"}, {"frequency_cm-1": 230, "symmetry": "Eu (⊥ c)", "relative_intensity": 1, "raman_active": false, "kinetic_energy": "F 92%"}, {"frequency_cm-1": 249, "symmetry": "Au (∥ c)", "relative_intensity": 2, "raman_active": false, "kinetic_energy": "F 73%, Ir 25%"}, {"frequency_cm-1": 266, "symmetry": "Ag", "relative_intensity": null, "raman_active": true, "kinetic_energy": "F 100%"}, {"frequency_cm-1": 292, "symmetry": "Eu (⊥ c)", "relative_intensity": 7, "raman_active": false, "kinetic_energy": "F 56%, Ir 22%, Al 21%"}, {"frequency_cm-1": 307, "symmetry": "Ag", "relative_intensity": null, "raman_active": true, "kinetic_energy": "F 100%"}, {"frequency_cm-1": 325, "symmetry": "Au (∥ c)", "relative_intensity": 10, "raman_active": false, "kinetic_energy": "F 82%, Al 17%"}, {"frequency_cm-1": 332, "symmetry": "Eg", "relative_intensity": null, "raman_active": true, "kinetic_energy": "F 100%"}, {"frequency_cm-1": 455, "symmetry": "Au (∥ c)", "relative_intensity": 1, "raman_active": false, "kinetic_energy": "Al 45%, F 40%"}, {"frequency_cm-1": 468, "symmetry": "Eu (⊥ c)", "relative_intensity": 27, "raman_active": false, "kinetic_energy": "Al 48%, F 42%"}, {"frequency_cm-1": 572, "symmetry": "Eg", "relative_intensity": null, "raman_active": true, "kinetic_energy": "F 100%"}, {"frequency_cm-1": 582, "symmetry": "Au (∥ c)", "relative_intensity": 65, "raman_active": false, "kinetic_energy": "F 70%, Al 27%", "motion": "stretches Al–F"}, {"frequency_cm-1": 590, "symmetry": "Eu (⊥ c)", "relative_intensity": 100, "raman_active": false, "kinetic_energy": "F 76%, Al 22%", "motion": "stretches Al–F"}, {"frequency_cm-1": 668, "symmetry": "Ag", "relative_intensity": null, "raman_active": true, "kinetic_energy": "F 100%", "motion": "stretches Al–F"}]}, "structure": {"cell": {"a": 4.876, "c": 13.167}, "sites": [["Al", "3a", 0, 0, 0], ["Ir", "3b", 0, 0, 0.5], ["F", "18f", 0.0216, 0.3722, 0.7454]], "relaxed_in": "r²SCAN", "starting_structure": "a calculated one from the Alexandria database"}, "ground_state": {"method": "r²SCAN", "program": "dft", "energy_above_hull_meV_per_atom": 38, "magnetic_order": "none"}, "notes_on_the_results": {"notes": ["The Born charges, as means over directions and each element's atoms, are 3.40 for Al, 2.78 for Ir and −1.03 for F. A line's dipole needn't follow from the mean Born charges, since their principal values run from −1.97 to −0.52 for F."]}, "run_times": {"this_property": ["r²SCAN DFPT Γ-point phonons, permittivity and Born charges with their ground state (8 atoms, 196 k-points, further k-points of its own for the field's response): 22 s on 16 vCPUs (Intel Xeon)."]}}